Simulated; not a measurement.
{"formula": "Mg3Ga2S6", "space_group": "R3", "property": "spin–orbit splittings at the band edges", "method": {"name": "r²SCAN with spin–orbit coupling", "program": "dft", "known_error": "In our tests on 11 semiconductors with no atom heavier than tellurium, r²SCAN's split-off energies were typically 5% under the measured ones (in Carrier and Wei, arXiv:cond-mat/0403409), while its gaps are usually too narrow, and its spin splittings have had only one test against measurement (Sakano et al., arXiv:1205.3005)."}, "notes": ["The bands, and so the gap, were made self-consistent with spin–orbit coupling, with no atom moved.", "Coordinates of k are in the reciprocal axes of the conventional cell.", "The remaining notes are on the crystal's structure and ground state.", "The gap in r²SCAN is typically 20 to 30% too narrow, by our tests."], "values": {"r²SCAN_gap_without_the_coupling_eV": 2.57, "r²SCAN_gap_with_the_coupling_eV": 2.57, "valence_top_at": "near k = (0.14, 0.02, 0)", "conduction_bottom_at": "Γ", "valence_spin_splitting_meV": 4, "conduction_spin_splitting_meV": 0, "conduction_spin_splitting_coefficient_α_eV_Å": "under 0.05"}, "structure": {"cell": {"a": 6.847, "c": 18.776}, "sites": [["Mg", "9b", 0.0048, 0.3163, 0], ["Ga", "3a", 0, 0, 0.1697], ["Ga", "3a", 0, 0, 0.5062], ["S", "3a", 0, 0, 0.2916], ["S", "3a", 0, 0, 0.6289], ["S", "3a", 0, 0, 0.9505], ["S", "9b", 0.0366, 0.3352, 0.1314]], "relaxed_in": "r²SCAN", "starting_structure": "a calculated one, made by putting other elements into a structure from the Materials Project or the Crystallography Open Database and relaxing it with the learned potential PET-OMat"}, "ground_state": {"method": "r²SCAN", "program": "dft", "energy_above_hull_meV_per_atom": 54, "magnetic_order": "none"}, "notes_on_the_results": {"notes": ["Without the coupling, neither edge is a threefold level that lies clear of the other bands, so no split-off energy is given.", "Spins at the valence edge: the band's two branches lie 4.0 meV apart. The edge lies 0.159 Å⁻¹ from Γ, where time reversal makes them meet, and 8.0 meV higher than the band there. That is more than the splitting, so the edge has been moved by something else, and no linear coefficient describes it.", "Spins at the conduction edge: the band's two branches lie within 1 meV of each other. Near Γ they have no splitting that is linear in k, or one with a coefficient under 0.05 eV Å. The fit gives about 0.005, which is too small to be resolved here."]}, "run_times": {"this_property": ["r²SCAN+SOC single point with band energies (11 atoms, 50 k-points, with a search for the band edges over many further k-points): 27 s on 16 vCPUs (AMD EPYC)."]}}